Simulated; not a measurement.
{"formula": "CaAsO3", "space_group": "P-1", "property": "surface energy and band edges", "of": {"face": "(0 0 1)", "termination": "AsO2, with As at 0.52 Å beneath it as cut"}, "method": {"name": "r²SCAN on a slab, with HSE06 for the band edges that are marked so", "program": "dft", "known_error": "In our tests on ten faces, ionisation energies were on average 0.4 eV off in HSE06 and 0.8 in r²SCAN, and up to 1.1 and 1.7 too low (MgO), and seven faces' affinities 0.3 and 0.4 eV off on average, and up to 0.9 and 1.2; the surface energy is untested."}, "notes": ["The band edges are the crystal's own, and leave out the face's states in the gap.", "The cut breaks 4.3 As–O (1.67 Å) bonds per nm², for the two new faces together.", "The slab is bare and stoichiometric. A learned potential (PET-OMat) chose its cut and starting positions, from which r²SCAN relaxed it, with its middle held. A reconstruction may have been missed.", "The remaining notes are on the crystal's structure and ground state.", "The gap in r²SCAN is typically 20 to 30% too narrow, by our tests."], "caution": "Some of these results are doubtful; see the notes after them.", "structure": {"cell": {"a": 6.812, "b": 6.866, "c": 6.742, "alpha": 94.02, "beta": 109.9, "gamma": 99.83}, "sites": [["Ca", "2i", 0.2476, 0.3464, 0.3092], ["Ca", "2i", 0.2501, 0.8794, 0.5956], ["As", "2i", 0.2764, 0.3659, 0.7922], ["As", "2i", 0.2823, 0.8298, 0.1296], ["O", "2i", 0.1176, 0.8189, 0.8787], ["O", "2i", 0.1187, 0.201, 0.5649], ["O", "2i", 0.1945, 0.6601, 0.2623], ["O", "2i", 0.3489, 0.0471, 0.2938], ["O", "2i", 0.3962, 0.5377, 0.6701], ["O", "2i", 0.4698, 0.1887, 0.8778]], "relaxed_in": "r²SCAN", "starting_structure": "a guess, made by putting other elements into another crystal's structure, and relaxing or resizing it with learned potentials", "slab": {"atoms": 60, "thickness_A": 18.8, "surface_cell": {"a": 6.81, "b": 6.87, "gamma": 99.8}}}, "values": {"surface_energy_J_per_m2": 0.6, "ionisation_energy_eV": 7.01, "electron_affinity_eV": 2.6, "ionisation_energy_hse06_eV": 7.59, "electron_affinity_hse06_eV": 2.22, "gap_at_face_eV": 4.06, "filled_surface_states_above_valence_top_eV": 0.35, "tensile_surface_stress_averaged_over_directions_N_per_m": 1.0, "outer_atoms_move_out_from_slab_middle_A": {"As": 0.43, "O": {"least": -0.43, "greatest": 0.5}}}, "ground_state": {"method": "r²SCAN", "program": "dft", "energy_above_hull_meV_per_atom": 0, "magnetic_order": "none"}, "notes_on_the_results": {"notes": ["Relaxing forms new As–O bonds of 1.69 Å in place of severed ones.", "It moves O atoms by up to 1.6 Å, so the values are of a face that has rearranged, and may no longer end as it was cut.", "Another cut of this face gives 0.67 J/m²."]}, "run_times": {"this_property": ["The learned potential PET-OMat, first guess at the structure, which DFT may not use (20 atoms): 11 s on 4 vCPUs (Intel Xeon).", "The learned potential PET-OMat, screening and relaxations of candidate slabs, 3 runs (at most 128 atoms): from 2.8 min (1 face) to 17 min (17 faces) on 16 vCPUs (AMD EPYC), summing to 23 min.", "r²SCAN relaxation in a fixed cell, 8 runs (9 k-points, cell with vacuum): from 31 s (40 atoms, 7 steps) to 75 s (60 atoms, 10 steps) on 16 vCPUs, summing to 6.0 min.", "r²SCAN single point, 8 runs (9 k-points, cell with vacuum): from 9 s (40 atoms) to 35 s (60 atoms) on 16 vCPUs, summing to 2.5 min.", "r²SCAN single point, 7 runs: from 19 s (20 atoms, 36 k-points) to 47 s (40 atoms, 4 k-points, cell with vacuum) on 4 vCPUs (Intel Xeon), summing to 3.9 min.", "r²SCAN single point with band energies, 4 runs (60 atoms, 9 k-points, bands at 20 k-points, cell with vacuum): 41 to 59 s each on 16 vCPUs, summing to 3.5 min.", "r²SCAN single point with band energies, 2 runs (20 atoms, bands at 1 k-point): 15 s (18 k-points) and 18 s (3×3×3 k-mesh) on 4 vCPUs (Intel Xeon).", "HSE06 single point with band energies (20 atoms, 18 k-points, bands at 3 k-points): 26 s on 16 vCPUs (Intel Xeon).", "HSE06 single point, 4 runs (40 atoms, 4 k-points, cell with vacuum): 28 to 46 s each on 16 vCPUs, summing to 2.5 min.", "Together these used 10 vCPU-hours.", "These runs were for 4 cuts of its faces together."]}}